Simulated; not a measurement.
{"formula": "Y2Si2O7", "space_group": "P2_1/c", "property": "point defect", "of": {"defect": "O vacancy", "site": ["O", "2a", 0, 0, 0]}, "method": {"name": "HSE06 supercell at one k-point, with the atoms held where r²SCAN left them after a search in PBEsol, and corrected for its size", "program": "VASP 6.6.1, with our DFT code for the band gap and the permittivities, and pydefect 0.10.1 for the correction", "known_error": "Seven anion vacancies' levels were 0.5 eV from measured ones on average."}, "notes": ["The remaining notes are on the crystal's structure and ground state.", "The gap in r²SCAN is typically 20 to 30% too narrow, by our tests."], "caution": "Some of these results are doubtful; see the notes after them.", "values": {"host_band_gap_eV": 6.73, "stable_charges": [2, 0], "further_charges_may_be_stable": true, "transition_levels": [{"charges": "+2/0", "above_valence_band_eV": 3.85, "below_conduction_band_eV": 2.88}]}, "structure": {"cell": {"a": 4.701, "b": 10.852, "c": 5.595, "beta": 96.09}, "sites": [["Y", "4e", 0.388, 0.1507, 0.5927], ["Si", "4e", 0.1405, 0.6118, 0.3566], ["O", "2a", 0, 0, 0], ["O", "4e", 0.1178, 0.2019, 0.2512], ["O", "4e", 0.2946, 0.5513, 0.135], ["O", "4e", 0.3771, 0.6823, 0.5399]], "relaxed_in": "r²SCAN", "starting_structure": "a calculated one from the Materials Project"}, "ground_state": {"method": "r²SCAN", "program": "our DFT code", "energy_above_hull_meV_per_atom": 0, "magnetic_order": "none"}, "notes_on_the_results": {"notes": ["Charges from +2 to 0 were calculated, in a supercell of 88 atoms whose images lie 10.4 Å apart. There, at one mean-value k-point, away from Γ, VASP relaxed ten defect structures with PBEsol, and then, with r²SCAN, the best at each charge that the defect held. A relaxation stops, often at its first step in the second functional, once it is predicted to gain under 4 meV more in the first or 8 meV in the second, and that gain is counted. One that runs out of steps may have up to 50 meV left. The size correction (after Kumagai and Oba) uses a static permittivity of 8.5 to 10.3 by axis. Of three sites it is on the one that is lowest at a charge of +2, by 0.42 and 1.50 eV in PBEsol. Its other charges were started only there, and on another site its levels may differ. Of the four sites that O has, only three were calculated.", "VASP then ran HSE06 on three of the defect's structures and on the perfect cell, with the atoms held. Those are the states that were stable in r²SCAN or might become so, and the hybrid hasn't tested any other charge. The valence-band top is the perfect cell's highest level, moved by r²SCAN's step from its k-point to the true top, and the gap of 6.7 eV is HSE06's by our DFT code.", "As the Fermi level rises through the gap, the defect's charge goes from +2 to 0. (+2/0) lies 3.85 eV above the valence-band top and 2.88 eV below the conduction-band bottom. It takes more than one electron at once (negative U), and there the charge +1 lies 1.62 eV higher. No negative state was found to be stable in the gap.", "Counting from the valence-band top, the study from r²SCAN's energies, in the same gap, has (+2/0) at 3.80 eV.", "At a charge of +2, its 2 nearest Si (at first 1.63 Å away) move about 0.9 Å outwards. At a charge of 0, its 2 nearest Si (at first 1.63 Å away) move about 0.3 Å inwards.", "No run was made at a negative charge, since the search stops where PBEsol shows no level of the defect's own for more electrons, so such a state isn't ruled out.", "HSE06 often makes so wide a gap too narrow, by a few tenths of an eV or, in the widest, by over 2 eV, so levels may lie further from one edge or both than is given, and one just inside the true gap may be missed.", "Another form of this crystal is 1 meV per atom lower, so this one may be unstable to a distortion that this supercell can't hold."]}, "run_times": {"this_property": ["Our DFT code, r²SCAN single point (22 atoms, 40 k-points): 12 s on 4 vCPUs (Intel Xeon 6975P-C).", "Our DFT code, HSE06 single point with band energies (22 atoms, 20 k-points, bands at 3 k-points): 71 s on 16 vCPUs (AMD EPYC).", "Our DFT code, r²SCAN single point with band energies (22 atoms, 72 k-points, bands at 4 k-points): 15 s on 4 vCPUs (AMD EPYC).", "Our DFT code, r²SCAN DFPT Γ-point phonons, permittivity and Born charges with their ground state (22 atoms, 40 k-points, further k-points of its own for the field's response): 2.4 min on 4 vCPUs (Intel Xeon 6975P-C).", "pydefect, finite-size charge corrections, 10 runs: 2 to 3 s each on 4 vCPUs (AMD EPYC), summing to 25 s.", "Its runs, timed or not, include those on the perfect crystal, and the semilocal search for the defect's structures."]}}